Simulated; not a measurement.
{"formula": "Co4PdPt4", "space_group": "I4/mmm", "property": "plasma frequency and Fermi velocity", "method": {"name": "r²SCAN", "program": "The DFT code and BoltzTraP2 26.3.1", "known_error": "In our tests on 28 metals, its plasma frequencies missed the measured ones by 13% in the median and were mostly too high, most of all in the magnets Fe and FeSn, at 1.7 and 2.6 times the measured."}, "notes": ["BoltzTraP2 interpolated the bands from 430 irreducible k-points. The sums over the Fermi surface are at 300 K, without spin–orbit coupling. The plasma frequency is Drude's, unscreened. All electrons are taken to have one mean free path λ, which isn't calculated. Correlations that make electrons heavier are left out.", "These are the figures of the magnetic order that is given, and can change much with that order.", "The remaining notes are on the crystal's structure and ground state.", "r²SCAN puts the magnetic metals Cr, Fe and Co too low in energy beside many of their compounds, so one that has been made can seem unstable, most of all where that element is among its competing phases.", "r²SCAN can give a metal moments that are too large, or that the real one lacks, and can choose the wrong order."], "structure": {"cell": {"a": 7.971, "c": 3.82}, "sites": [["Co", "8i", 0.3522, 0, 0], ["Pd", "2a", 0, 0, 0], ["Pt", "8h", 0.3297, 0.3297, 0]], "relaxed_in": "r²SCAN", "starting_structure": "a calculated one from the Alexandria database"}, "values": {"plasma_frequency_eV": 5.46, "rms_fermi_velocity_1e5_m_per_s": 4.63, "resistivity_times_mean_free_path_1e-16_ohm_m2": 9.4, "lowest_plasma_frequency_eV": 5.28, "highest_plasma_frequency_eV": 5.8, "resistivity_times_mean_free_path_along_best_axis_1e-16_ohm_m2": 7.91, "resistivity_times_mean_free_path_along_worst_axis_1e-16_ohm_m2": 10.4, "spin_polarisation_of_current_percent": 55}, "ground_state": {"method": "r²SCAN", "program": "dft", "energy_above_hull_meV_per_atom": 56, "magnetic_order": "ferromagnetic"}, "notes_on_the_results": {"notes": ["The plasma frequency is 5.28 eV in the ab plane and 5.80 along c, with a root mean square of 5.46.", "The resistivity times λ is 10.4 × 10⁻¹⁶ Ω m² in the ab plane and 7.91 along c, with a harmonic mean of 9.40.", "The mean plasma frequency is 4.81 eV for the majority spin and 2.58 eV for the minority spin, which add in squares. In these sums the two spins have 0.22 and 0.50 states per eV and atom, with root-mean-square velocities of 7.36 and 2.63 × 10⁵ m/s. With one relaxation time, the current's spin polarisation is 55%, in favour of the majority spin."]}, "run_times": {"this_property": ["r²SCAN single point with band energies, 5 runs (9 atoms, 1,296 k-points, spin-polarised): from 13 s (bands at 78 k-points) to 53 s (bands at 430 k-points) on 16 vCPUs, summing to 2.4 min.", "BoltzTraP2, band interpolation and Boltzmann transport, 3 runs (9 atoms): from 30 s (17 bands, 430 irreducible k-points) to 35 s (16 bands, 78 irreducible k-points) on 4 vCPUs (AMD EPYC), summing to 96 s.", "Together these used 45 vCPU-minutes."]}}